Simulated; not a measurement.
{"formula": "CaMn4O8", "space_group": "C2/m", "property": "Bader charges", "method": {"name": "r²SCAN+U (U = 1.7 eV on Mn), with Bader's analysis of the density", "program": "our DFT code", "known_error": "In our tests on over 100 crystals, our DFT code's and VASP's mean charges of an element differed by 0.01 e in the median, and by about 0.3 e at most, in perchlorates, where our DFT code's match a calculation with all the electrons."}, "notes": ["Sites are numbered by element in the order of the structure's list, and are given only where an element's atoms differ by 0.05 e or more.", "A Bader charge is not an oxidation state: in a salt it's usually smaller, and in an alloy it also counts how the atoms share the space.", "Our own script averages the atoms' charges, and gives any maximum of the density on a bond between two like atoms of a non-metal or metalloid to those atoms.", "The remaining notes are on the crystal's structure and ground state.", "In our tests on oxides, the gap in r²SCAN with a U missed measured ones by 0.5 eV on average, and was about as often too wide as too narrow.", "r²SCAN+U can choose the wrong magnetic order, or give one to a crystal that really has none."], "caution": "The crystal's structure or ground state is in some doubt; see the notes after the results.", "structure": {"cell": {"a": 10.62, "b": 5.68, "c": 7.36, "beta": 130.17}, "sites": [["Ca", "2a", 0, 0, 0], ["Mn", "4h", 0, 0.2516, 0.5], ["Mn", "4i", 0.2616, 0, 0.5206], ["O", "4i", 0.0238, 0, 0.3476], ["O", "4i", 0.4859, 0, 0.6629], ["O", "8j", 0.2235, 0.2387, 0.306]], "relaxed_in": "r²SCAN+U (U = 1.7 eV on Mn)", "starting_structure": "a calculated one from the Alexandria database"}, "values": {"mean_charges_e": {"Ca": 1.66, "Mn": 1.9, "O": -1.16}, "charges_of_unlike_sites_e": {"Mn1": 1.82, "Mn2": 1.98, "O1": -1.2, "O2": -1.11, "O3": -1.16}, "mean_basin_volumes_Å3": {"Ca": 13.5, "Mn": 7.6, "O": 14.7}}, "ground_state": {"method": "r²SCAN+U", "program": "our DFT code", "energy_above_hull_meV_per_atom": 38, "magnetic_order": "ferromagnetic", "kind_of_order_is_decided_in_this_method": false}, "notes_on_the_results": {"notes": ["The basins leave out 5% of the cell, where the density is under 0.001 electrons per bohr³.", "The remaining notes are on the crystal's structure and ground state.", "The magnetic order is undecided, since the lowest states are too close to rank with confidence.", "The gap depends on the order: in r²SCAN+U and on the same k-points, another state, with opposed spins and no net moment, has a gap that is 0.11 eV wider."]}, "run_times": {"this_property": ["Our DFT code, r²SCAN+U single point with Bader charges (13 atoms, 256 k-points, spin-polarised): 28 s on 16 vCPUs (AMD EPYC)."]}}